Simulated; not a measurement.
{"formula": "AgCoPtO4", "space_group": "Imma", "property": "relaxed structure and formation energy", "method": {"name": "r²SCAN+U (U = 2.3 eV on Co)", "program": "our DFT code", "known_error": "On oxides and halides with a U in our tests, it missed measured formation enthalpies by 0.03 eV per atom and volumes by 1% on average. Its competing phases and elements may have used any of our builds. Put on one zero, their energies agreed within 0.13 meV per atom in nine of ten, but about one magnetic run in fifty ended in another state."}, "notes": ["A learned potential took the relaxation's first steps, and DFT finished it. No distortion of lower symmetry was looked for, except any that an order of spins or orbitals brings, so the crystal may be unstable against one.", "The values with spin–orbit coupling rest on a further run, with no atom moved. All the others leave it out. In our tests on six compounds, our DFT code and VASP differed by 0.01 eV per atom on average in the coupling's effect on the formation energy.", "The hull is built from a list of measured and predicted phases of these elements, in the same method. Most of those were relaxed by a learned potential and then loosely by DFT, which in a few left the potential's cell as it was.", "The energies of the metals with a U, and of O₂, F₂ and Cl₂, each have a shift that is fitted to measured formation enthalpies.", "A label such as O1 counts that element's sites, in the structure's order.", "The formation energy is relative to fcc Ag, Co's fitted energy, fcc Pt and O₂'s fitted energy.", "Our list of phases has no other structure of this formula, so none was compared.", "r²SCAN+U puts Cu's and Ag's filled d levels too high, so such a compound's gap is typically 0.8 to 1.5 eV too narrow, and can close."], "values": {"formation_energy_eV_per_atom": -0.788, "energy_above_hull_meV_per_atom": 57, "band_gap_eV": 1.32, "gap_is_direct": false, "least_direct_gap_eV": 1.46, "density_g_per_cm3": 8.84, "volume_Å3_per_atom": 11.42, "magnetic_order": "none", "formation_energy_with_spin_orbit_eV_per_atom": -0.799, "band_gap_with_spin_orbit_eV": 1.36, "least_direct_gap_with_spin_orbit_eV": 1.5, "dimensions_of_bonding": 3, "is_polar": false, "nearest_neighbours_Å": {"Co–O": 1.92, "Pt–O": 2.04, "Ag–O": 2.17}, "neighbours": {"Ag": "4 O (2 at 2.17 and 2 at 2.27 Å) [AgO₄ tetrahedron, angles 92 to 127°]", "Co": "6 O (4 at 1.92 and 2 at 1.94 Å) [CoO₆ octahedron, angles 81 to 99°]", "Pt": "6 O (2 at 2.04 and 4 at 2.05 Å) [PtO₆ octahedron, angles 76 to 104°]", "O1": "2 Co at 1.92 Å, 1 Pt at 2.04 Å and 1 Ag at 2.17 Å", "O2": "1 Co at 1.94 Å, 2 Pt at 2.05 Å and 1 Ag at 2.27 Å"}, "shortest_distances_of_other_pairs_Å": {"Co–Co": 2.9, "Co–Pt": 3.05, "Pt–Pt": 3.19, "Ag–Ag": 3.32, "Ag–Pt": 3.37, "Ag–Co": 3.6}, "lowest_mixture_of_other_formulas": [{"formula": "AgCoO2", "space_group": "P6_3/mmc", "share_of_atoms": 0.571, "formation_energy_eV_per_atom": -0.935, "structure_is_from": "the Materials Project"}, {"formula": "PtO2", "space_group": "Pnnm", "share_of_atoms": 0.429, "formation_energy_eV_per_atom": -0.724, "structure_is_from": "the Materials Project"}], "energy_above_that_mixture_meV_per_atom": 57}, "structure": {"cell": {"a": 5.795, "b": 6.385, "c": 8.645}, "sites": [["Ag", "4e", 0, 0.25, 0.6561], ["Co", "4c", 0.25, 0.25, 0.25], ["Pt", "4a", 0, 0, 0], ["O", "8h", 0, 0.0546, 0.2328], ["O", "8i", 0.2186, 0.25, 0.0265]], "relaxed_in": "r²SCAN+U (U = 2.3 eV on Co)", "before_relaxation": {"source": "a calculated one from the Alexandria database", "space_group": "Imma", "cell": {"a": 5.887, "b": 6.457, "c": 8.75}, "sites": [["Ag", "4e", 0, 0.25, 0.6552], ["Co", "4c", 0.25, 0.25, 0.25], ["Pt", "4a", 0, 0, 0], ["O", "8h", 0, 0.0551, 0.233], ["O", "8i", 0.2184, 0.25, 0.0264]]}}, "notes_on_the_results": {"notes": ["Through its 4 O, Ag shares corners with 6 Co and 6 Pt. Through its 6 O, Co shares edges with 2 Co and 4 Pt, and corners with 6 Ag. Through its 6 O, Pt shares edges with 4 Co and 2 Pt, and corners with 6 Ag.", "This is the lowest state found from six collinear starts. With the two compared states relaxed and with the full k-points, this state lies 433 meV per Co below parallel spins. Of the final runs with clear moments, the lowest is antiferromagnetic, with moments of up to 3.0 μB, and lies 424 meV per Co above the ground state.", "Occupations of the d shells' natural orbitals, out of 1 for each spin, with U = 2.3 eV on Co: Co, 0.99 × 3, 0.34, 0.32 in both spins.", "A run that starts from free atoms' orbitals, with high parallel spins, ends instead in another insulating state with moments of 3.0 μB. That lies 122 meV per atom above the lowest state that a search of the orbitals finds, with both on a starting guess that a learned potential had relaxed and DFT hadn't.", "The band gap is indirect, from a point near k = (0, 0.49, 0.1) to a point near k = (0.46, 0.31, 0). The least direct gap lies at a point near k = (0.36, 0.36, 0). Here k is in the reciprocal axes of the conventional cell."]}, "run_times": {"relaxation_and_ground_state": ["The learned potential PET-OMat, first guess at the structure, which DFT may not use (14 atoms): 11 s on 4 vCPUs (AMD EPYC).", "Our DFT code, r²SCAN+U single point, 12 runs (14 atoms): from 5 s (45 k-points) to 30 s (4×4×4 k-mesh, spin-polarised) on 4 vCPUs (AMD EPYC), summing to 3.5 min.", "Our DFT code, r²SCAN+U single point, 6 runs (spin-polarised): from 10 s (14 atoms, 5×5×5 k-mesh, light settings) to 33 s (28 atoms, 64 k-points, light settings) on 16 vCPUs (AMD EPYC), summing to 2.1 min.", "Our DFT code, r²SCAN+U search for the lowest filling of the orbitals, 2 runs (14 atoms, 16 k-points, spin-polarised, light settings): 5.5 to 5.7 min each on 4 vCPUs (AMD EPYC).", "Our DFT code, r²SCAN+U relaxation, 4 runs: from 15 s (14 atoms, 4×4×4 k-mesh, spin-polarised, 5 steps) to 42 s (28 atoms, 72 k-points, spin-polarised, 8 steps) on 16 vCPUs (AMD EPYC), summing to 92 s.", "Our DFT code, r²SCAN+U single point with band energies, 2 runs (14 atoms, 288 k-points): 8 s (bands at 50 k-points) and 12 s (bands at 94 k-points) on 16 vCPUs (AMD EPYC).", "Our DFT code, r²SCAN+U single point with band energies (14 atoms, 288 k-points, bands at 32 k-points): 17 s on 4 vCPUs (AMD EPYC).", "Our DFT code, r²SCAN+U+SOC single point with band energies (14 atoms, 45 k-points, bands at 13 k-points): 9 s on 16 vCPUs (AMD EPYC).", "Together these used 2.1 vCPU-hours."]}}